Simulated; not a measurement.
{"formula": "TaNb2Fe5B2", "space_group": "P4/mbm", "property": "magnetic ground state among collinear orders", "method": {"name": "r²SCAN", "program": "dft", "known_error": "On metals of V to Ni other than oxides and halides in our tests, it told rightly whether a magnet has a net moment or is an antiferromagnet in 82 of 96, made strong magnets' net moments 14% too large on average, and gave moments to 13 of 22 that have no magnetic order. Its competing phases and elements may have used any of our builds. Put on one zero, their energies agreed within 0.13 meV per atom in nine of ten, but about one magnetic run in fifty ended in another state."}, "notes": ["The moments are spins alone, and a site's is that within a sphere whose radius is about 0.4 of its atom's shortest bond.", "A label such as Fe1 counts that element's sites, in the structure's order.", "The values with spin–orbit coupling rest on a further run, with no atom moved and the spins started along c. All the others leave it out.", "The polarisation is averaged over about 0.1 eV.", "Moments that are too large can reverse the polarisation's sign, as they do in iron.", "r²SCAN puts the magnetic metals Cr, Fe and Co too low in energy beside many of their compounds, so one that has been made can seem unstable, most of all where that element is among its competing phases.", "In our tests r²SCAN made most magnetic metals' net moments too large, a few by over half. A weak moment can be several times too large, and even a large one may not be real."], "caution": "Some of these results are doubtful; see the notes after them.", "structure": {"cell": {"a": 8.72, "c": 3.014}, "sites": [["Ta", "2a", 0, 0, 0], ["Nb", "4g", 0.1752, 0.6752, 0], ["Fe", "2c", 0, 0.5, 0.5], ["Fe", "8j", 0.0696, 0.2224, 0.5], ["B", "4g", 0.3815, 0.8815, 0]], "relaxed_in": "r²SCAN", "starting_structure": "a calculated one from the Alexandria database"}, "values": {"magnetic_order": "ferrimagnetic", "kind_of_order_is_decided_in_this_method": false, "net_moment_μB_per_formula_unit": 0.37, "magnetisation_T": 0.038, "site_moments_μB": {"Ta": [0.24, -0.24], "Fe1": 0.85, "Fe2": [0.99, -1.19]}, "spin_polarisation_at_fermi_level_percent": 6, "with_spin_orbit": {"sizes_of_spin_moments_μB": {"Ta": 0.23, "Fe": {"from": 0.83, "to": 1.19}}, "net_spin_moment_μB_per_formula_unit": 0.36}, "without_it_on_the_same_k_points": {"sizes_of_spin_moments_μB": {"Ta": 0.23, "Fe": {"from": 0.84, "to": 1.19}}, "net_spin_moment_μB_per_formula_unit": 0.36}, "list_of_orders": [{"order": "the ground state's order (spins opposed in half of the Fe1–Fe2 pairs at 2.51 Å, none of the Fe2–Fe2 pairs at 2.87 Å and none of the Fe1–Fe1 pairs at 6.17 Å)", "energy_meV_per_magnetic_atom": -11.8}, {"order": "spins opposed in half of the Fe1–Fe2 pairs at 2.51 Å, none of the Fe2–Fe2 pairs at 2.87 Å and all of the Fe1–Fe1 pairs at 6.17 Å", "energy_meV_per_magnetic_atom": -11.2}, {"order": "spins opposed in 5/8 of the Fe1–Fe2 pairs at 2.51 Å, 1/4 of the Fe2–Fe2 pairs at 2.87 Å and none of the Fe1–Fe1 pairs at 6.17 Å", "energy_meV_per_magnetic_atom": -7.0}, {"order": "spins opposed in all of the Fe1–Fe2 pairs at 2.51 Å, all of the Fe2–Fe2 pairs at 2.87 Å and all of the Fe1–Fe1 pairs at 6.17 Å", "energy_meV_per_magnetic_atom": -0.1}, {"order": "spins opposed in all of the Fe1–Fe2 pairs at 2.51 Å, none of the Fe2–Fe2 pairs at 2.87 Å and none of the Fe1–Fe1 pairs at 6.17 Å (0.6 to 1.2 μB on Fe)", "energy_meV_per_magnetic_atom": 0}]}, "ground_state": {"method": "r²SCAN", "program": "dft", "energy_above_hull_meV_per_atom": 154}, "notes_on_the_results": {"notes": ["By their coarse meshes of k-points, the list's energies can be several meV off.", "The magnetic order is undecided, since the lowest states are too close to rank with confidence. One of them has opposed spins and no net moment, and the values are for another. Spins are opposed in half of the Fe1–Fe2 pairs at 2.50 Å and in all of the Fe2–Fe2 pairs at 2.57 Å.", "This is the lowest state found from 84 collinear starts. The list's distances and energies, per Fe, are from rougher runs with fewer k-points, on the structure relaxed from parallel spins. With the two compared states relaxed and with the full k-points, this state lies 13.2 meV per Fe below the state that parallel spins led to. Some spins of a parallel start turned over by themselves, so there is no relaxed parallel state to compare with. The list leaves out further states, from −3.7 up."]}}